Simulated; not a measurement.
{"formula": "ZnFe2Cl8", "space_group": "C2/m", "property": "magnetocrystalline anisotropy and orbital moments", "method": {"name": "r²SCAN with spin–orbit coupling, in the projected form, by second variation", "program": "dft", "known_error": "On insulators with first-row d³ or high-spin d⁵ ions in our tests, it missed the measured anisotropy by up to 0.35 meV per magnetic atom. On eight of those in the DFT code, second variation missed by up to 0.13 meV, which was half of that crystal's measured value, and gave the wrong sign for one with a tiny anisotropy. r²SCAN has no unique form for spins that can tilt. On 60 random magnets with small cells, in the DFT code but with older PAW data and coarser k-meshes, the spin–orbit part in its multicollinear form, which we trust less, differed from the projected form's by a median of 21%, and had the other sign for 6. In the projected form, second variation came within 10% of self-consistent runs for 56 of the 58 of those that had both."}, "notes": ["These values belong to the calculated collinear order, which may well not be the real one, and another order would have others.", "The anisotropy is for 0 K, and includes the dipolar energy. We haven't tested the orbital moments against measurements.", "An element's sites are numbered as they come in the structure.", "The remaining notes are on the crystal's structure and ground state.", "In our tests on five chlorides and bromides, the gap in r²SCAN with a U was up to 1.5 eV too narrow.", "r²SCAN+U+rVV10 can choose the wrong magnetic order, or give one to a crystal that really has none."], "caution": "Some of these results are doubtful; see the notes after them.", "structure": {"cell": {"a": 12.719, "b": 7.35, "c": 5.948, "beta": 92.54}, "sites": [["Zn", "2a", 0, 0, 0], ["Fe", "4i", 0.1729, 0, 0.6196], ["Cl", "4i", 0.166, 0, 0.2454], ["Cl", "4i", 0.3359, 0, 0.7293], ["Cl", "8j", 0.0813, 0.2297, 0.7662]], "relaxed_in": "r²SCAN+U+rVV10 (U = 2.5 eV on Fe)", "starting_structure": "a calculated one from the Alexandria database"}, "values": {"anisotropy_constant_MJ_per_m3": 0.089, "anisotropy_energy_meV_per_magnetic_atom": 0.077, "easy_axis": "b", "hard_axis": "[1 0 0.92]", "direction_is_clear_of_the_known_error": false, "orbital_moments_μB": {"spins along b": {"Fe": 0.032, "Cl1": 0.004, "Cl2": 0.008, "Cl3": 0.003}, "spins along [−0.18 0 1]": {"Fe": 0.031, "Cl1": 0.001, "Cl2": 0.008, "Cl3": 0.003}}}, "ground_state": {"method": "r²SCAN+U+rVV10", "program": "dft", "energy_above_hull_meV_per_atom": 72, "magnetic_order": "antiferromagnetic"}, "notes_on_the_results": {"notes": ["In the calculated order, spins are opposed in all of the Fe–Fe pairs at 4.43 Å and in all at 4.56 Å. The real crystal's pattern can be another.", "Spin–orbit coupling is added to the collinear state by second variation. In r²SCAN the spin moments within atomic spheres are Fe ±3.75, Cl1 ±0.14, Cl2 ±0.22, Cl3 ±0.14 μB. This calculation leaves out the U, so its moments and gap differ from the ground state's. Without spin–orbit coupling, and on a rough k-mesh, the gap is about 2.0 eV.", "The easiest direction comes out as b. Spins along [−0.18 0 1] cost 0.077 meV per magnetic atom more, and along [1 0 0.92], the hardest, 0.370. The barrier between the first two is K = 0.089 MJ/m³, to within about 0.002 from the k-points and their smearing. In our tests on insulators semilocal functionals have missed by as much as this K, so which direction is easiest is in some doubt.", "In meV per magnetic atom, the energy along [−0.18 0 1] less that along b is made of +0.100 from spin–orbit coupling in second variation and −0.022 from the dipolar fields between the atoms (without a sample's shape). Half the change in each element's spin–orbit energy is Zn −0.005, Fe +0.052, Cl +0.051. That splits what two elements cause together equally between them, and would add up to the first part if second order were exact.", "Orbital moments are means over a site's atoms, projected on orthogonalised (Löwdin) atomic orbitals, in second variation, and positive where parallel to the atom's spin.", "The dipolar part is summed over the spin density of the run without spin–orbit coupling. It leaves out each atom's field on itself, taking an atom to be all the points that lie nearest to it. With touching spheres as the atoms, it would be −0.019 meV per magnetic atom, in place of −0.022.", "In its projected form, r²SCAN sees the spin density only along the direction that is being tested, so a tilt of the spins away from that direction has no exchange field.", "The finest k-mesh has 288 points, with a smearing of 0.05 eV. The directions are compared by their free energies at that smearing. The PAW data and the cutoff, of 561 eV, are the defaults of the DFT code.", "The remaining notes are on the crystal's structure and ground state.", "The crystal's relaxation moved far from the starting structure."]}, "run_times": {"this_property": ["r²SCAN single point (11 atoms, 36 k-points, spin-polarised): 19 s on 4 vCPUs (Intel Xeon).", "NumPy and SciPy, dipolar sum over the spin density: 10 s on 4 vCPUs (Intel Xeon).", "r²SCAN single point with force-theorem magnetic anisotropy, continued from the converged state (11 atoms, 36 k-points, 288-point k-mesh for the non-self-consistent bands, spin-polarised): 2.1 min on 4 vCPUs (Intel Xeon).", "Together these used 10 vCPU-minutes."]}}